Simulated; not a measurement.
{"step": "NiCl2* + B* → NiCl* + BCl*", "face": "Ni(111)", "about": "Part of a network of reactions for the thermal atomic layer deposition of Ni on itself. The slab was cut from the crystal at rev-vdW-DF2's lattice (a = 3.497 Å), and is 6.1 Å thick, with its lowest 50% of atoms held. It's a magnet in rev-vdW-DF2, with up to 0.7 μB on an atom, and the learned potentials that proposed its structures take no spin. In rev-vdW-DF2's tests of this slab with Cl, CO and an adatom, a finer k-mesh than the energies' moved an energy of adsorption by up to 0.01 eV (0.8%), a wider cell (where the site was the same) by 0.007 eV (0.4%), and more held layers by 0.01 eV (0.6%), where the percentages are of those energies' mean size. r²SCAN+rVV10 makes the clean slab a stronger magnet than rev-vdW-DF2 does (0.81 μB an atom against 0.65), and can stand apart on it: counted from CH₄ and H₂, it puts a C atom 0.48 eV higher, against at most 0.13 on the pure metals without spin.", "method": "Plane-wave PAW DFT in our DFT code. rev-vdW-DF2 made the structures and vibrations, from starts that learned potentials proposed, and r²SCAN+rVV10, optB88-vdW and RPBE are single points on those structures. optB88-vdW is close kin to rev-vdW-DF2, so their agreement shows little, and RPBE has no dispersion, so it binds large fragments too weakly. A star marks what is adsorbed. Each fragment is alone in its cell on a clean face, where a film that grows is crowded and rough. Energies are electronic, with no zero-point energy unless they say so. The slab is Ni64, with its lowest 32 atoms held, in a cell of 0.85 nm² by 22.5 Å, with a dipole correction. Its k-mesh is 2×2 shifted for structures and 3×3 shifted for energies, which are extrapolated from a Gaussian smearing of 0.2 eV. Each energy had a search for lower electronic states. rev-vdW-DF2's also tested for a magnet, and the other methods have spin only where it found one. Wavenumbers are with the slab held still, so by the reduced mass the stretch of a bond to one of its atoms is too low, by up to about half where that atom is much the lighter. Reactants and products are each at their lowest found, and apart, from runs that aren't among those timed here. For a metal complex that any cycle doses, a whole silane, H2, O2, O3 and N2O, that is only among the forms in which it lands from the gas. Atoms count as bonded within 1.22 times the sum of their covalent radii plus 0.1 Å, and hollows of different stacking aren't told apart.", "search": "The learned potential PET-MAD began 18 scans and 40 guesses with the bonds half made, and refined the lowest. Another learned potential climbed from 32 copies of the lowest tops. DFT tried 3 of the lowest paths, and a lower one may exist. Moves between sites and conformers are taken to be faster than the step. One calculator jumped between all these structures, which is the likely cause of any warning on its trajectory's energy.", "known_errors": ["Against 15 barriers of small molecules on Ru, Rh, Ir and NiAl, derived from measurements (three are those of functionals that match molecular beams, one of them RPBE), the mean absolute error was 0.41 eV (46% of the mean size) in rev-vdW-DF2, 0.50 (55%) in r²SCAN+rVV10, 0.35 (39%) in optB88-vdW and 0.16 (18%) in RPBE. On average rev-vdW-DF2 put the 7 from the gas 0.56 eV (77%) too low, the 5 splittings on the surface 0.29 eV (31%) too low and the 3 recombinations 0.28 eV (22%) too high. In rev-vdW-DF2, 29 differences between them of over 0.2 eV (0.87 on average) were 58% off, and 86% had the right sign. So rev-vdW-DF2 missed our pass mark (0.2 eV and 25%, with differences under 50% off and 85% right in sign). RPBE met it. Trends between faces are barely tested. No measured case had a halogen, a precursor or a large ligand, or was on Mo or a silicide.", "In all 26 whole reactions that were checked against tabulated enthalpies (of metal halides, carbonyls and RuO₄), all four methods put the way from the gaseous precursor to the film too far uphill, by a mean 1.6 to 1.9 eV a molecule (47% to 57% of the mean size). Their spread doesn't show this error, and how it's shared among the steps is unknown.", "A random 162 steps were searched again on PET-MAD alone, about three times as hard and from another seed. In rev-vdW-DF2 its top was over 0.1 eV lower (about 14% of a typical barrier) in 24, and that much higher in 11. Only 10 of the lower ones were converged saddles that lead to the products, and those were at most 0.5 eV lower.", "As a test of the program alone, VASP made r²SCAN+rVV10 single points on the same structures for 1099 steps of smaller fragments without spin. Its barriers differed from our DFT code's by a mean 0.004 eV (0.6% of their mean size), and by at most 0.03."], "outcome": "The top is a saddle that was converged on DFT's forces, with a negative curvature along its mode. DFT relaxations from its two sides gave the structures before and after it. Those could stop at 0.05 eV/Å, so either may be a shelf and no true minimum. It's the highest point of a path of several stages, not all of which DFT followed.", "top_above_the_reactants_eV": {"r²SCAN+rVV10": 0.63, "optB88-vdW": 0.48, "RPBE": 0.41}, "reaction_energy_eV": {"rev-vdW-DF2": -0.32, "r²SCAN+rVV10": -0.13, "optB88-vdW": -0.37, "RPBE": -0.71, "range": "0.58 eV, 152% of their mean size (0.24 eV without RPBE)", "signs": "agree"}, "rates": {"about": "By transition-state theory, at kT/h over the highest in free energy of the top and the two sides, with no tunnelling, diffusion or count of equivalent paths. Where two fragments meet, a constant is per site, and is to be multiplied by both coverages. The adsorbate's atoms vibrate harmonically on a rigid slab, with imaginary modes and those under 50 cm⁻¹ raised to that, which understates the entropy of what is loosely bound.", "°C": [200, 300, 400], "forward": {"rev-vdW-DF2_zero_point_change_to_the_top_eV": -0.01, "rev-vdW-DF2_prefactor_over_the_top_at_300_°C_per_s": "2.7e+12", "log10_rate_constant_per_s": {"rev-vdW-DF2": [7.3, 8.2, 8.8], "r²SCAN+rVV10": [5.8, 7.0, 7.8], "optB88-vdW": [7.4, 8.3, 8.9], "RPBE": [8.1, 8.9, 9.4], "range": [2.3, 1.9, 1.6], "range_without_RPBE": [1.6, 1.3, 1.1]}}, "backward": {"rev-vdW-DF2_zero_point_change_to_the_top_eV": -0.01, "rev-vdW-DF2_prefactor_over_the_top_at_300_°C_per_s": "1.1e+12", "log10_rate_constant_per_s": {"rev-vdW-DF2": [3.5, 5.0, 6.0], "r²SCAN+rVV10": [4.1, 5.5, 6.4], "optB88-vdW": [3.1, 4.6, 5.7], "RPBE": [0.2, 2.3, 3.7], "range": [3.9, 3.2, 2.7], "range_without_RPBE": [1.0, 0.9, 0.7]}}}, "in_rev-vdW-DF2": {"apart": {"NiCl2*": "Ni to 3 Ni; Cl to 2 Ni; Cl to 1 Ni", "B*": "B to 3 Ni", "NiCl*": "Ni to 3 Ni; Cl to 1 Ni", "BCl*": "B to 3 Ni"}, "along_the_path": {"before": {"eV_against_the_top_on_the_structures_mesh": -0.29, "parting_Ni1–Cl2_Å": 2.12, "forming_Cl2–B4_Å": 3.49, "bonded": "Ni to 3 Ni; Cl to 1 Ni (×2); B to 3 Ni"}, "top": {"eV_against_the_top_on_the_structures_mesh": 0.0, "parting_Ni1–Cl2_Å": 2.12, "forming_Cl2–B4_Å": 2.62, "bonded": "Ni to 3 Ni; Cl to 1 Ni (×2); B to 3 Ni"}, "after": {"eV_against_the_top_on_the_structures_mesh": -0.94, "parting_Ni1–Cl2_Å": 2.37, "forming_Cl2–B4_Å": 1.8, "bonded": "Ni to 3 Ni; Cl to 1 Ni; B to 3 Ni"}}, "at_the_top": {"bonds_to_the_slab_Å": {"Ni1–Ni(s)": [2.35, 2.35, 2.61], "Cl2–Ni(s)": [2.46], "Cl3–Ni(s)": [2.24], "B4–Ni(s)": [1.82, 1.82, 1.94]}, "own_bonds_Å": {"Ni1–Cl2": 2.12, "Ni1–Cl3": 2.15}, "bader_charge_e": -0.3, "bader_charges_e": {"Ni1": 0.43, "Cl2": -0.45, "Cl3": -0.46, "B4": 0.17}, "work_function_eV": {"clean": 5.33, "with_it": 5.49}, "d_band_centre_of_the_bonded_atoms_when_clean_eV": -1.46, "moment_of_the_cell_μB": {"clean": 41.45, "with_it": 40.64}, "largest_move_of_a_slab_atom_Å": 0.24, "wavenumbers_cm-1": "10i 31 47 119 123 165 192 268 314 357 535 540", "structure_Å": "Ni1 0.00 0.00 1.93; Cl2 -0.05 -1.99 2.66; Cl3 0.04 2.11 2.36; B4 0.00 -4.12 1.12; Ni(s) 0.00 1.89 0.13; Ni(s) 1.29 -0.27 -0.02; Ni(s) -1.28 -0.26 -0.02; Ni(s) 0.00 -2.39 0.24; Ni(s) -1.35 -4.58 0.00; Ni(s) 1.36 -4.58 0.00"}}, "run_times": ["a search for a fragment's poses with the learned potential PET-MAD (67 atoms): 439 s on 16 vCPUs (AMD EPYC).", "a search for a step's saddles with the learned potential PET-MAD (68 atoms): 1,225 s on 16 vCPUs (AMD EPYC).", "rev-vdW-DF2 search for a saddle and its ends in our DFT code, with the learned potential PET-MAD choosing the steps (68 atoms): 2,901 s on 16 vCPUs (Intel Xeon).", "rev-vdW-DF2 relaxation of a slab in our DFT code (64 atoms): 78 s on 16 vCPUs (AMD EPYC).", "rev-vdW-DF2 single point on a slab in our DFT code, with a search for lower electronic states, 3 runs (64 to 68 atoms): 141 to 168 s each on 16 vCPUs (AMD EPYC, Intel Xeon).", "r²SCAN+rVV10 single point on a slab in our DFT code, with a search for lower electronic states, 2 runs (64 to 68 atoms): 550 to 1,514 s each on 16 vCPUs (Intel Xeon).", "optB88-vdW single point on a slab in our DFT code, with a search for lower electronic states, 2 runs (64 to 68 atoms): 158 to 233 s each on 16 vCPUs (AMD EPYC).", "RPBE single point on a slab in our DFT code, with a search for lower electronic states, 2 runs (64 to 68 atoms): 316 to 539 s each on 16 vCPUs (Intel Xeon).", "searches for saddles and their ends with a learned potential, and not DFT (68 atoms): 18 s on one shared H100.", "rev-vdW-DF2 force constants of an adsorbate by finite differences in our DFT code (68 atoms): 408 s on 16 vCPUs (AMD EPYC)."]}